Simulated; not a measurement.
{"formula": "CaMg2(SO4)3", "space_group": "P6_3/m", "property": "Seebeck coefficient against doping and temperature", "of": {"carriers": "electrons"}, "method": {"name": "Boltzmann equation at a constant relaxation time, on HSE06's bands with spin–orbit coupling, as our own script fitted them to its levels and r²SCAN's", "program": "The DFT code and BoltzTraP2 26.3.1", "known_error": "In our only tests with gaps over 1 eV in r²SCAN, on three oxides and TiCoSb, whose gaps reach 2.2 eV, it fell short of all 14 measured coefficients, typically by a third."}, "notes": ["BoltzTraP2 interpolated the bands from 30 k-points that symmetry leaves distinct, and misses further points near the edges by about 3 meV.", "Each mass is that of one parabolic band with as many electrons and the same conductivity or Seebeck coefficient.", "The values without an axis are for grains of all orientations side by side.", "While one sign of carrier conducts, the coefficient depends on how the relaxation time changes with energy, and not on its length. The second set of values has scattering in proportion to the density of states, which in doped crystals missed measurements by more, nearly always falling short, and sometimes had the wrong sign.", "The highest power factor is sought among the dopings of 10¹⁷ to 10²¹ per cm³ that give the coefficient the carriers' own sign, and leave the Fermi level within 0.5 eV of the gap.", "Doping only moves the Fermi level in the static crystal's bands, which is crude at 10²¹ per cm³. Phonon drag and polarons are left out, and whether the crystal can be so doped or so heated isn't calculated.", "The remaining notes are on the crystal's structure and ground state.", "The gap in r²SCAN is typically 20 to 30% too narrow, by our tests."], "structure": {"cell": {"a": 8.323, "c": 7.381}, "sites": [["Ca", "2b", 0, 0, 0], ["Mg", "4f", "1/3", "2/3", 0.0484], ["S", "6h", 0.3624, 0.033, 0.25], ["O", "6h", 0.0441, 0.203, 0.25], ["O", "6h", 0.1254, 0.5235, 0.25], ["O", "12i", 0.1442, 0.7052, 0.5854]], "relaxed_in": "r²SCAN", "starting_structure": "a calculated one from the Materials Project"}, "values": {"net_doping_per_cm3": [1e+18, 1e+19, 1e+20, 1e+21], "seebeck_coefficient_microvolt_per_K": {"300 K": [-432, -239, -84, -16], "600 K": [-524, -327, -148, -31], "900 K": [-577, -380, -191, -46]}, "seebeck_coefficient_with_scattering_by_density_of_states_microvolt_per_K": {"300 K": [-382, -193, -53, 18], "600 K": [-471, -276, -103, 14], "900 K": [-522, -325, -139, 2]}, "seebeck_coefficient_by_axis_microvolt_per_K": {"a": {"300 K": [-432, -239, -84, -2], "600 K": [-522, -325, -144, -5], "900 K": [-570, -373, -182, -12]}, "c": {"300 K": [-432, -240, -85, -30], "600 K": [-527, -330, -153, -56], "900 K": [-587, -390, -205, -76]}}, "conductivity_over_relaxation_time_1e18_per_ohm_m_s": {"300 K": [0.044, 0.44, 4.1, 28], "600 K": [0.042, 0.42, 4.0, 27], "900 K": [0.039, 0.39, 3.8, 25]}, "conductivity_over_relaxation_time_by_axis_1e18_per_ohm_m_s": {"a": {"300 K": [0.041, 0.41, 3.9, 21], "600 K": [0.039, 0.39, 3.7, 19], "900 K": [0.036, 0.36, 3.4, 17]}, "c": {"300 K": [0.05, 0.49, 4.7, 42], "600 K": [0.048, 0.47, 4.6, 41], "900 K": [0.046, 0.46, 4.5, 40]}}, "fermi_level_above_the_conduction_band_bottom_eV": {"300 K": [-0.06, 0.0, 0.12, 0.47], "600 K": [-0.19, -0.06, 0.1, 0.46], "900 K": [-0.33, -0.15, 0.06, 0.44]}, "conductivity_mass_in_electron_masses": {"300 K": [0.64, 0.64, 0.68, 1.0], "600 K": [0.67, 0.68, 0.71, 1.1], "900 K": [0.72, 0.72, 0.75, 1.1]}, "seebeck_mass_in_electron_masses": {"300 K": [0.62, 0.62, 0.64, 0.52], "600 K": [0.63, 0.63, 0.64, 0.52], "900 K": [0.64, 0.64, 0.64, 0.52]}, "highest_power_factor_over_relaxation_time_1e10_W_per_m_K2_s": {"300 K": 3.2, "600 K": 8.7, "900 K": 14}, "doping_at_that_power_factor_per_cm3": {"300 K": 4e+19, "600 K": 1e+20, "900 K": 2e+20}, "seebeck_coefficient_at_that_power_factor_microvolt_per_K": {"300 K": -137, "600 K": -135, "900 K": -152}, "gap_of_these_bands_eV": 7.84}, "ground_state": {"method": "r²SCAN", "program": "dft", "energy_above_hull_meV_per_atom": 6, "magnetic_order": "none"}, "notes_on_the_results": {"notes": ["The bands are r²SCAN's, corrected by a fit to HSE06's own levels at 33 k-points. Near the edges the fit misses a point that is left out of it by about 4 meV, on average.", "The bands have a gap of 7.84 eV, against a gap of 6.63 eV in r²SCAN with spin–orbit coupling.", "Within 0.3 eV of their bottom, the conduction bands have minima at Γ (one valley)."]}, "run_times": {"this_property": ["r²SCAN+SOC single point with band energies, 3 runs (36 atoms, 3×3×3 k-mesh): from 15 s (bands at 4 k-points) to 92 s (bands at 51 k-points) on 16 vCPUs (AMD EPYC), summing to 2.3 min.", "Gaussian-process model of a hybrid's correction to the bands, 3 runs: 1 to 2 s each on 4 vCPUs, summing to 4 s.", "HSE06+SOC single point with band energies, 5 runs (36 atoms, 12 k-points, light settings): from 2.1 min to 2.8 min (both of those: bands at 6 k-points) on 32 vCPUs (AMD EPYC), summing to 12 min.", "BoltzTraP2, band interpolation and Boltzmann transport (36 atoms, 19 bands, 30 irreducible k-points): 5 s on 4 vCPUs (AMD EPYC).", "BoltzTraP2, band interpolation and search for valleys (36 atoms, 19 bands, 30 irreducible k-points): 4 s on 4 vCPUs (AMD EPYC).", "Together these used 6.9 vCPU-hours."]}}